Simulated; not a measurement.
{"formula": "TaNbGe4", "space_group": "C2/m", "property": "orbital make-up of the electronic states", "method": {"name": "r²SCAN, with Löwdin's projections of the states", "program": "our DFT code", "known_error": "In our tests on 61 crystals, our DFT code and VASP agreed within 0.05 eV on a centre and 1 point on a share nine times in ten, but another choice of orbitals often changes a share by 10 to 60% of itself, and typically moves a centre by 0.1 eV, or by 0.3 for an early metal's d and 0.7 for a metal's p."}, "notes": ["Our DFT code projects the states on free atoms' orbitals, made orthogonal by Löwdin's method, and our own script averages over energy, so counts and shares are approximate.", "A shell's centre is the mean energy of the middle 80% of its filled states, over all its element's atoms, and its marks are the means around their 10% and 90% points. Its count includes its share of the bonds, so a formally empty shell has one too.", "Energies are from the Fermi level, and states are counted down to −17 eV. A shell may have gaps between its marks, so its centre is a mean and needn't be a level. Weight in a distant band can pull a mark far out, and the centre too.", "Densities of states are of both spins, and are converged to about 5%, except beside narrow peaks and in dips. Those at the Fermi level are averaged over about 0.1 eV, so beside a steep edge they take in its tail.", "The rest of the states lies in shells that aren't named, such as most elements' outer s, or in no orbital, as between the atoms. Most metals' empty p shells aren't projected on, so their neighbours' counts and shares take in part of that weight.", "These states are calculated without spin–orbit coupling, which would split Ta 5d."], "values": {"filled_shells": {"Ta 5d": {"electrons_per_atom": 4.2, "centre_eV": -2.21, "lower_mark_eV": -7.3, "upper_mark_eV": -0.6}, "Nb 4d": {"electrons_per_atom": 4.4, "centre_eV": -2.12, "lower_mark_eV": -7.0, "upper_mark_eV": -0.6}, "Ge 4s": {"electrons_per_atom": 1.3, "centre_eV": -8.25, "lower_mark_eV": -11.6, "upper_mark_eV": -2.7}, "Ge 4p": {"electrons_per_atom": 2.6, "centre_eV": -3.46, "lower_mark_eV": -9.0, "upper_mark_eV": -0.9}}, "states_at_the_fermi_level_per_eV_per_atom": 0.27, "mean_states_per_eV_per_atom_in_ranges_from_the_fermi_level": {"−1.5 to 0 eV": 0.83, "−0.3 to 0 eV": 0.3, "0 to 0.3 eV": 0.25, "0 to 1.5 eV": 0.3}, "shares_at_the_fermi_level_percent": {"Nb 4d": 33, "Ta 5d": 31, "Ge 4p": 29, "Ge 4s": 5, "the rest": 2}, "states_at_the_fermi_level_per_eV_per_atom_of_its_element": {"Ta 5d": 0.51, "Nb 4d": 0.55, "Ge 4s": 0.019, "Ge 4p": 0.12}}, "structure": {"cell": {"a": 9.132, "b": 3.382, "c": 6.765, "beta": 111.74}, "sites": [["Ta", "2a", 0, 0, 0], ["Nb", "2c", 0, 0, 0.5], ["Ge", "4i", 0.3361, 0, 0.1683], ["Ge", "4i", 0.3363, 0, 0.6679]], "relaxed_in": "r²SCAN", "starting_structure": "a calculated one from the Alexandria database"}, "ground_state": {"method": "r²SCAN", "program": "our DFT code", "energy_above_hull_meV_per_atom": 81, "magnetic_order": "none"}, "notes_on_the_results": {"notes": ["Within 1.5 eV of the Fermi level the density of states, per eV and atom and averaged over about 0.1 eV, is highest (1.78) at −1.10 eV. It stays above half of that from −1.53 to −0.83 eV, which reaches beyond those 1.5 eV. Within 1.5 eV of the Fermi level it is lowest (0.23) at +0.35 eV."]}, "run_times": {"this_property": ["Our DFT code, r²SCAN single point with density of states (6 atoms, 726 k-points, 4,851-point k-mesh for the density of states): 28 s on 16 vCPUs (AMD EPYC)."]}}